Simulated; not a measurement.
{"formula": "W3Si4", "space_group": "I4/mmm", "property": "pair of antisites", "of": {"defect": "Si and W on each other's sites", "charge": 0}, "method": {"name": "r²SCAN supercell, relaxed in a fixed cell", "program": "dft", "known_error": "It wasn't checked against measurement; in our tests larger cells changed it by up to 0.52 eV, and may change it by more where the two atoms aren't neighbours or leave their sites."}, "notes": ["Two nearby atoms of unlike elements, from among Si and W, were exchanged in a supercell of 63 atoms that repeats every 9.5 Å, and all atoms were relaxed in the fixed cell.", "An element's sites are numbered in the order in which the structure lists them.", "The values leave out spin–orbit coupling."], "structure": {"cell": {"a": 3.183, "c": 18.991}, "sites": [["W", "2a", 0, 0, 0], ["W", "4e", 0, 0, 0.2949], ["Si", "4e", 0, 0, 0.1405], ["Si", "4e", 0, 0, 0.4312]], "relaxed_in": "r²SCAN", "starting_structure": "a calculated one from the Alexandria database"}, "values": {"energy_to_exchange_two_nearby_atoms_eV": 4.44}, "ground_state": {"method": "r²SCAN", "program": "dft", "energy_above_hull_meV_per_atom": 0, "magnetic_order": "none"}, "notes_on_the_results": {"notes": ["The cheapest pair is Si1–W2 (2.56 Å), whose exchange takes 4.44 eV.", "The mean distance to the atoms that were nearest to each site goes from 2.60 to 2.73 Å with W on Si1's site (4 W and 5 Si, which end at 2.39 to 3.06 Å) and from 2.68 to 2.69 Å with Si on W2's site (5 W and 4 Si, which end at 2.40 to 3.25 Å). Those atoms are each site's nearest before the swap, and needn't be so afterwards. The distances that shorten by 0.4 Å or more, to under 3.6 Å, are 2 Si–W from 3.18 to 2.71 Å and 1 Si–Si from 2.93 to 2.52 Å.", "A learned potential (PET-OMat) gave DFT its first guesses, and found no other low minimum by pushing the atoms around this pair, leaving aside any in which it goes back. Also relaxed: Si2–W2 (2.59 Å), 0.23 eV higher; Si2–W1 (2.60 Å), 0.80 eV higher. That comparison is only on the relaxation's coarser k-points. Further pairs were relaxed only with that potential, which puts Si1–W2 (2.93 Å) and Si1–W1 (2.67 Å) higher, though it can misrank them."]}, "run_times": {"this_property": ["The learned potential PET-OMat, relaxations of a supercell with an antisite pair (63 atoms, 5 defect positions): 35 s on 16 vCPUs (AMD EPYC).", "r²SCAN relaxation in a fixed cell, 2 runs (63 atoms, 16 k-points): 58 s (4 steps) and 3.1 min (6 steps) on 4 vCPUs (Intel Xeon).", "r²SCAN relaxation in a fixed cell, 2 runs (63 atoms, 16 k-points, 6 steps): 26 to 36 s each on 16 vCPUs (AMD EPYC).", "r²SCAN single point, 6 runs: from 2 s (7 atoms, 144 k-points) to 1.7 min (63 atoms, 16 k-points, spin-polarised) on 4 vCPUs, summing to 6.4 min.", "r²SCAN single point, 2 runs (63 atoms, 16 k-points, spin-polarised): 37 to 42 s each on 16 vCPUs (AMD EPYC).", "r²SCAN single point (63 atoms, 200 k-points): 7 s on one H100 GPU.", "Together these used 89 vCPU-minutes and 7 s of an H100.", "Its runs, timed or not, include those on the perfect crystal."]}}